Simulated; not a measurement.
{"formula": "SnNb6S8", "space_group": "P-3", "property": "electric field gradients and quadrupole couplings", "method": {"name": "r²SCAN", "program": "dft", "known_error": "In our tests on 74 crystals, 83 quadrupole couplings of various elements lay typically 10% from the measured ones, and within 25% four times in five, though small ones can be far off."}, "notes": ["The gradients are for atoms at rest. Vzz is the tensor's principal value of largest size. A coupling is the size of eQVzz/h, for the isotope's tabulated quadrupole moment Q (Stone, IAEA, INDC(NDS)-0833, 2021). A site's number counts its element's sites in the structure's order.", "Spin–orbit coupling is left out, which can move the gradients at and beside Sn. In our tests it moved some heavy elements' by next to nothing, and Bi's in Bi₂Se₃ by over half."], "caution": "Some of these results are doubtful; see the notes after them.", "structure": {"cell": {"a": 9.639, "c": 3.384}, "sites": [["Sn", "1a", 0, 0, 0], ["Nb", "6g", 0.1103, 0.4866, 0.249], ["S", "2d", "1/3", "2/3", 0.7494], ["S", "6g", 0.0562, 0.7146, 0.2509]], "relaxed_in": "r²SCAN", "starting_structure": "a calculated one from the Materials Project"}, "values": {"sites": {"Sn": {"Vzz_1e21_V_per_m2": -44.1, "asymmetry": 0.0}, "Nb": {"Vzz_1e21_V_per_m2": -2.01, "asymmetry": 0.84, "Vzz_axis": "at right angles to c (towards a neighbouring S)", "isotope": "93Nb", "quadrupole_coupling_size_MHz": 15.6, "highest_NQR_line_MHz": 2.44}, "S1": {"Vzz_1e21_V_per_m2": 2.11, "asymmetry": 0.0, "isotope": "33S", "quadrupole_coupling_size_MHz": 3.53, "highest_NQR_line_MHz": 1.77}, "S2": {"Vzz_1e21_V_per_m2": -2.33, "asymmetry": 0.95, "isotope": "33S", "quadrupole_coupling_size_MHz": 3.91, "highest_NQR_line_MHz": 2.23}}}, "ground_state": {"method": "r²SCAN", "program": "dft", "energy_above_hull_meV_per_atom": 50, "magnetic_order": "none"}, "notes_on_the_results": {"notes": ["By Löwdin's projections, Nb's d orbitals hold 4.25 electrons, and dxy + dx²−y² − (dxz + dyz)/2 − dz² is −0.14, with z along the axis of Vzz. These counts move charge from anions to cations, so they compare only between sites with like neighbours, and to about 0.03 electron. A positive imbalance makes Vzz more positive, but uneven p orbitals, which aren't counted, often outweigh it.", "At Sn, S1 and S2, a coarser mesh of k-points may change the gradient by up to a quarter, or by 0.04 × 10²¹ V/m² where it is small.", "Where the asymmetry is near 1, Vzz's sign and axis say little."]}, "run_times": {"this_property": ["r²SCAN single point with electric field gradients, 2 runs (15 atoms): 12 s (375 k-points) and 17 s (768 k-points) on 16 vCPUs (AMD EPYC).", "r²SCAN single point (15 atoms, 375 k-points): 13 s on 16 vCPUs (AMD EPYC).", "Together these used 11 vCPU-minutes."]}}